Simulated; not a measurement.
{"formula": "AgScCr2O8", "space_group": "I-4m2", "property": "Pockels effect", "method": {"name": "r²SCAN perturbation theory for χ⁽²⁾, the Raman tensors, the Born charges and the vibrations at Γ, in a clamped cell at 0 K and at low optical frequency", "program": "The DFT code, with our own scripts for combining those by Veithen, Gonze and Ghosez's formula", "known_error": "In our tests on three crystals whose gaps in r²SCAN are under 1.5 eV, CdSe's r was 0.9 times the measured one, GaAs's 1.4 times, and CuCl's had the wrong sign."}, "notes": ["r is in Voigt's notation, with x, y and z along a, b and c. Symmetry gives the entries that aren't listed, and all change sign in the inverted crystal.", "Each largest value is over all polarisations of the light and directions of the field. The field's sense, which isn't given, is the one that makes r positive, and its parts' signs follow that.", "A field E changes the refractive index n by −n³rE/2.", "A direction in square brackets is a lattice vector's."], "structure": {"cell": {"a": 6.974, "c": 6.085}, "sites": [["Ag", "2a", 0, 0, 0], ["Sc", "2c", 0, 0.5, 0.25], ["Cr", "2b", 0, 0, 0.5], ["Cr", "2d", 0, 0.5, 0.75], ["O", "8i", 0.1965, 0, 0.6505], ["O", "8i", 0.3209, 0, 0.0729]], "relaxed_in": "r²SCAN", "starting_structure": "a calculated one from the Alexandria database"}, "values": {"largest_r_pm_per_V": 15.7, "largest_n3r_pm_per_V": 209, "largest_n3r_over_the_permittivity_along_the_field_pm_per_V": 10.8, "of_the_largest_r": {"light_polarised": "along a", "field": "along c", "electrons_part_pm_per_V": 8.38, "ions_part_pm_per_V": 7.3, "clamped_permittivity_along_the_field": 31.6, "vibrations_that_give_most": [{"frequency_cm-1": 153, "part_pm_per_V": 4.84, "kinetic_energy": "65% on Sc and 29% on O"}, {"frequency_cm-1": 110, "part_pm_per_V": 1.69, "kinetic_energy": "61% on Ag, 17% on Sc, 12% on Cr and 10% on O"}]}, "of_the_largest_n3r_over_the_permittivity": {"light_polarised": "along [101]", "field": "at θ = 76° from z and φ = 0° from x", "refractive_index": 2.412, "r_pm_per_V": 11.2, "electrons_part_pm_per_V": 8.55, "ions_part_pm_per_V": 2.64, "clamped_permittivity_along_the_field": 14.6, "vibrations_that_give_most": [{"frequency_cm-1": 215, "part_pm_per_V": 2.15, "kinetic_energy": "42% on O, 31% on Sc and 21% on Cr"}, {"frequency_cm-1": 153, "part_pm_per_V": 0.66, "kinetic_energy": "65% on Sc and 29% on O"}]}, "r_pm_per_V": {"r13": 15.7, "r51": 9.43}, "electrons_parts_pm_per_V": {"r13": 8.38, "r51": 7.71}, "ions_parts_pm_per_V": {"r13": 7.3, "r51": 1.72}, "refractive_indices_for_light_polarised": {"across c": 2.37, "along c": 2.471}}, "ground_state": {"method": "r²SCAN", "program": "dft", "energy_above_hull_meV_per_atom": 35, "magnetic_order": "none"}, "notes_on_the_results": {"notes": ["The electrons' response keeps r²SCAN's own gap, which is about 0.8 eV on its k-mesh, though a mesh can miss the band edges. The cell is clamped, as above its acoustic resonances, so the part that a piezoelectric strain adds is left out.", "The product n³r is largest for about the same light and field as r.", "The remaining notes are on the crystal's structure and ground state.", "At its size, the gap in r²SCAN is typically 20 to 40% too narrow, by our tests, and can be under half the real one."]}, "run_times": {"this_property": ["r²SCAN DFPT Raman tensors and χ⁽²⁾ with their ground state (12 atoms, 4×4×4 k-mesh, 5×5×5 k-mesh for the density and further k-points of its own for the field's response): 2.2 min on 16 vCPUs (Intel Xeon).", "r²SCAN DFPT Γ-point phonons, permittivity and Born charges with their ground state (12 atoms, 192 k-points, further k-points of its own for the field's response): 53 s on 16 vCPUs (Intel Xeon).", "Together these used 49 vCPU-minutes."]}}